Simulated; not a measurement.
{"formula": "BaZn2Hf2O7", "space_group": "I4/mmm", "property": "spin–orbit splittings at the band edges", "method": {"name": "r²SCAN with spin–orbit coupling", "program": "dft", "known_error": "In our tests on 11 semiconductors with no atom heavier than tellurium, r²SCAN's split-off energies were typically 5% under the measured ones (in Carrier and Wei, arXiv:cond-mat/0403409), while its gaps are usually too narrow, and its spin splittings have had only one test against measurement (Sakano et al., arXiv:1205.3005)."}, "notes": ["The bands, and so the gap, were made self-consistent with spin–orbit coupling, with no atom moved.", "The crystal has an inversion, which with time reversal keeps every level twofold, so no band's spins are split.", "Coordinates of k are in the reciprocal axes of the conventional cell.", "The remaining notes are on the crystal's structure and ground state.", "The gap in r²SCAN is typically 20 to 30% too narrow, by our tests."], "values": {"r²SCAN_gap_without_the_coupling_eV": 3.56, "r²SCAN_gap_with_the_coupling_eV": 3.55, "valence_top_at": "zone-boundary point k = (0.5, 0.5, 0)", "conduction_bottom_at": "Γ", "valence_spin_splitting_meV": 0, "valence_spin_splitting_coefficient_α_eV_Å": 0, "conduction_spin_splitting_meV": 0, "conduction_spin_splitting_coefficient_α_eV_Å": 0}, "structure": {"cell": {"a": 4.169, "c": 17.58}, "sites": [["Ba", "2a", 0, 0, 0], ["Zn", "4d", 0, 0.5, 0.25], ["Hf", "4e", 0, 0, 0.3831], ["O", "2b", 0, 0, 0.5], ["O", "4e", 0, 0, 0.2627], ["O", "8g", 0, 0.5, 0.1194]], "relaxed_in": "r²SCAN", "starting_structure": "a calculated one from the Alexandria database"}, "ground_state": {"method": "r²SCAN", "program": "dft", "energy_above_hull_meV_per_atom": 95, "magnetic_order": "none"}, "notes_on_the_results": {"notes": ["Without the coupling, neither edge is a threefold level that lies clear of the other bands, so no split-off energy is given.", "The remaining notes are on the crystal's structure and ground state.", "The crystal's relaxation began in space group Immm with 12 atoms in the primitive cell, and ended within 0.03 Å of the higher symmetry of space group I4/mmm."]}, "run_times": {"this_property": ["r²SCAN+SOC single point with band energies (12 atoms, 64 k-points, with a search for the band edges over many further k-points): 17 s on 16 vCPUs (AMD EPYC)."]}}